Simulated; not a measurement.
{"formula": "CsCl", "space_group": "Pm-3m", "property": "the band gap in the modified Becke–Johnson potential, a semilocal stand-in for a hybrid", "method": {"name": "the mBJ potential, starting from the crystal as relaxed in r²SCAN+rVV10", "program": "VASP 6.6.1", "run_in": "mBJ", "in_general": "Tran and Blaha's potential (2009) is made for gaps. It is self-consistent on the ground state's structure and magnetic order, without spin–orbit coupling. In our tests against measured gaps, it erred by 0.2 eV without bias for 29 common s–p semiconductors, where r²SCAN was 0.55 too low. mBJ averaged 0.7 too low for wide-gap insulators, 0.4 for empty d shells and 1.3 for copper(I). Open d shells can be far off. VASP gives the potential and its levels, and our own scripts find the band edges.", "caveats": ["The authors of mBJ fitted its two parameters to the measured band gaps of 23 solids, and this crystal may have been among them."]}, "values": {"band_gap_in_mBJ_in_eV": 6.73, "excess_of_the_least_direct_gap_over_the_band_gap_in_mBJ_in_eV": 0}, "structure": {"cell": {"a": 4.085}, "sites": [["Cs", "1a", 0, 0, 0], ["Cl", "1b", 0.5, 0.5, 0.5]], "relaxed_in": "r²SCAN+rVV10", "starting_structure": "a measured one from the Crystallography Open Database"}, "notes_on_the_results": {"notes": ["Band gap in mBJ, by VASP, on the structure that r²SCAN+rVV10 gave: 6.73 eV, direct, at Γ.", "The potential's strength c, which follows from the cell's mean of |∇ρ|/ρ, is 1.33. Becke and Johnson's own potential has c = 1.", "Band gap in r²SCAN+rVV10 itself, by our DFT code in the ground state: 5.81 eV, direct, at Γ."]}, "run_times": {"this_calculation": ["VASP, mBJ ground state and band-edge search (2 atoms, 128 k-points): 19 s on 16 vCPUs (AMD EPYC)."]}}